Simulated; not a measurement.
{"formula": "YF3", "space_group": "P-3c1", "property": "point defect", "of": {"defect": "Y vacancy"}, "method": {"name": "r²SCAN supercell at one k-point, searched from several starting structures in PBEsol, corrected for its size, and set against HSE06's band edges", "program": "VASP 6.6.1, with our DFT code for the band edges and the permittivity, and pydefect 0.10.1 for the correction", "known_error": "This sort of defect wasn't checked systematically, but donors' levels deeper than 0.1 eV were 0.4 eV from measured ones on average, and anion vacancies' 0.6 eV; formation energies were 0.5 eV off for Schottky and Frenkel pairs, nearly all in halides, and a like calculation of neutral oxygen vacancies was 0.8 eV off."}, "notes": ["Charges from +3 to −3 were calculated, in a supercell of 72 atoms whose images lie 9.7 Å apart. There, at one mean-value k-point, away from Γ, VASP relaxed 55 defect structures with PBEsol, and then, with r²SCAN, the best at each charge that the defect held. A relaxation stops, often at its first step in the second functional, once it is predicted to gain under 4 meV more in the first or 8 meV in the second, and that gain is counted. One that runs out of steps may have up to 50 meV left. The size correction (after Kumagai and Oba) uses a static permittivity of 12.5 to 14.4 by axis.", "Only the nearest neighbours are listed, so longer bonds may be left out.", "The remaining notes are on the crystal's structure and ground state.", "A real form can lie above another if it is made at high pressure or temperature. DFT can also misrank two forms, as r²SCAN puts rutile above anatase, and hcp Co above bcc.", "The gap of a halide in r²SCAN is typically 25 to 35% too narrow, by our tests."], "caution": "Some of these results are doubtful; see the notes after them.", "structure": {"cell": {"a": 6.765, "c": 6.95}, "sites": [["Y", "6f", 0.3458, 0, 0.25], ["F", "2a", 0, 0, 0.25], ["F", "4d", "1/3", "2/3", 0.1822], ["F", "12g", 0.0675, 0.3742, 0.9211]], "relaxed_in": "r²SCAN", "starting_structure": "a calculated one from the Materials Project"}, "values": {"stable_charges": null, "transition_levels": null, "formation_energy_with_fermi_level_at_valence_band_top_eV": null, "formation_energy_with_fermi_level_in_mid_gap_eV": null}, "ground_state": {"method": "r²SCAN", "program": "our DFT code", "energy_above_hull_meV_per_atom": 27, "magnetic_order": "none"}, "notes_on_the_results": {"notes": ["The band edges are HSE06's, by our DFT code, 10.0 eV apart. Aligned by the mean electrostatic potential, HSE06's valence-band top lies 1.08 eV below r²SCAN's, and its conduction-band bottom 0.48 eV above r²SCAN's, whose gap is 8.46 eV with the supercell's settings. Unless it is said below, a deep level stays put while those edges move, so its depth changes by that edge's shift.", "The defect's levels aren't settled, since at a charge of +2 and −1 a run didn't finish or didn't settle.", "The study goes on without counting those runs of the defect, so none of the numbers below is settled. As the Fermi level rises through the gap, the defect's charge goes from 0 to −1, then −2, then −3. (0/−1) isn't settled: at a charge of 0, its hole might trap itself in so polar a crystal, and no distortion that would trap it was calculated. (−1/−2) isn't settled: it comes out 0.38 eV above the valence-band top and 9.64 eV below the conduction-band bottom, but would move towards the trapped hole's level by as much as that one is too deep. The crossing (−1/−3) doesn't depend on that, and lies 1.93 eV above the valence-band top. (−2/−3) lies 3.48 eV above the valence-band top and 6.54 eV below the conduction-band bottom: its hole traps itself on a single F (one with 2 Y neighbours). That comes from the closed shell's own orbital, counted from the band edge, which avoids the self-interaction that spreads such a carrier. This level moves with that edge, so HSE06's shift is no part of its depth. It isn't known whether the defect can turn positive.", "At a charge of −3, its 9 nearest F (at first 2.26 to 2.47 Å away) move by up to 0.3 Å outwards. At a charge of −1, one F atom nearby moves 1.2 Å towards the site, and then has 1 F at 1.51 Å, while one other F atom moves 0.7 Å. At a charge of −2 the defect has the trapped hole. 95% of its orbital is on one F. The F's 2 bonds to Y, of 2.16 Å, lengthen by between 1.27 and 1.44 Å. The angle between those two bonds closes from 121° to 74°.", "Formation energy, not settled: −3.49 eV with the Fermi level in mid-gap (7.51 eV or less at the valence-band top and −18.52 eV at the conduction-band bottom), under the conditions of growth that favour the defect most, with a chemical potential, counted from the element at 0 K, of −14.57 eV for Y, in equilibrium with F₂ gas at 1000 K and 1 bar. Under the conditions that favour it least, it costs 14.57 eV more. Where the energy is below zero, the defect would form until it had moved the Fermi level.", "At a charge of −2 the defect can capture an electron from the conduction-band bottom, which frees 6.54 eV. Its luminescence isn't settled, since its levels aren't, so these numbers are only for information. The atoms then rearrange, by 12.7 amu^½ Å in mass-weighted distance, and give 4.66 eV to phonons, so the emission peaks at 1.88 eV. Of that relaxation, 0.72 eV is the correction for the cell's size, mostly for the ions' polarisation beyond it. The motion and its forces are only those within the cell. An atom moves by 1.5 Å or more, so that distance is too long if a like site lies nearer. By the forces that set off that motion, the phonons' mean energy is 16 meV, and so the Huang–Rhys factor is 290. That makes the band 0.64 eV wide at half its height in the cold, and 1.17 eV at 300 K. The two states' parabolas cross 0.19 eV up, which is the classical barrier to capture without light. Any error in HSE06's gap passes into these energies.", "At a charge of +2, +1 and −1 at least one starting structure didn't settle, or rearranged the whole cell, and is left out. At a charge of −1 or above, the vacancy's holes can bond the anions around it in many ways. So further starting structures brought those anions together, or moved one towards the empty site. The most promising new structures, if any, were also relaxed in r²SCAN, and count where it finds them clearly lower. A still lower one isn't ruled out.", "These further numbers aren't settled. States at a charge of +2 and 0 aren't counted, since this method can't put a further, loosely held hole on the same footing as the trapped first one. If they are counted, then by r²SCAN's own states, at +2, +1, 0, −1, −2 and −3, without the trapped one, (+2/0) lies 1.07 eV above the valence-band top, and (0/−1) lies 1.37 eV above the valence-band top.", "The remaining notes are on the crystal's structure and ground state.", "The crystal lies 27 meV per atom above another structure of this formula, a measured one (COD 4124705) in space group Pnma."]}, "run_times": {"this_property": ["Our DFT code, r²SCAN single point (24 atoms, 48 k-points): 8 s on 4 vCPUs (Intel Xeon 6975P-C).", "Our DFT code, HSE06 single point (24 atoms, 18 k-points): 24 s on 16 vCPUs (AMD EPYC).", "Our DFT code, r²SCAN single point with band energies (24 atoms, 5×5×5 k-mesh, bands at 4 k-points): 8 s on 4 vCPUs (AMD EPYC 9R45).", "Our DFT code, r²SCAN DFPT Γ-point phonons, permittivity and Born charges with their ground state (24 atoms, 48 k-points, further k-points of its own for the field's response): 49 s on 16 vCPUs (AMD EPYC).", "pydefect, finite-size charge corrections, 66 runs: 2 to 4 s each on 4 vCPUs, summing to 2.8 min.", "Its runs, timed or not, include those on the perfect crystal, and any on an element, but not those behind its hull of competing phases."]}}